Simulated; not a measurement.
{"material": "amorphous Sn₇₄Si₁₀Al₉W₇ oxide", "family": "amorphous oxide semiconductors", "design": {"base": "Sn", "second": "Si", "second_percent": 10, "third": "W", "third_percent": 7, "fourth": "Al", "fourth_percent": 9}, "nominal_atomic_percent": {"Al": 2.98, "O": 66.94, "Si": 3.31, "Sn": 24.46, "W": 2.31}, "method": "One cell of this glass, which learned potentials quenched from the melt and DFT then relaxed. One cell's values scatter about the glass's. Springs kept the hot anions from pairing. So fast a quench leaves more disorder than a real glass has, and the composition may really crystallise or unmix. VASP then calculated the cells in r²SCAN+rVV10 at one k-point, without spin. A learned potential proposes how the ions follow a strain or a field, and directions in which it slides are pinned. That can leave one cell's modulus a fifth too high. The moduli are Voigt's averages, an upper bound. Neighbours are counted within 1.32 times the cation's usual distance to its three nearest anions, and their means are over the cations. The mean bond length averages each kind of bond's median. The formation energy is from the elements' crystals and molecules, with no correction. The electrons' responses are plain r²SCAN's. The spectrum is of independent electrons on a finer mesh, with the empty bands raised by HSE06's shift. Tauc's line is fitted where α is 30,000 to 200,000 per cm, and no gap is given where it ends well below the cells' lowest transitions. The index is at 633 nm, from ε∞ in a finite field, with that spectrum's dispersion.", "check_against_measurements": {"summary": "Against measurements on dense films and bulk glasses of oxides and oxynitrides, this method's mean error, and its root-mean-square error in a change, were: density 1% low and 5% (45 cases); Young's modulus 18% low and 21% (29 cases); index 1% high and 3% (34 cases); dielectric constant κ 3% low and 37% (76 cases); Tauc gap 13% low and 23% (31 cases, and 1 with no value). Over amorphous materials of all sorts, they were 1% high and 2% for 50 bond lengths, and 1% high and 13% for 53 coordination numbers. No formation energy or thermal conductivity was compared.", "properties": {"density": {"bar": "met", "least_change_taken_as_resolved": "12%"}, "Young's modulus": {"bar": "missed, with an error in a change of 21% (23% among films), against a bar of 11% and 64% for predicting no change", "least_change_taken_as_resolved": "26%"}, "refractive index": {"bar": "missed, with an error in a change of 4.1% among films, against a bar of 3.5% and 19% for predicting no change", "least_change_taken_as_resolved": "7%"}, "dielectric constant κ": {"bar": "missed, with an error in a change of 37% (45% among films), against a bar of 15% and 90% for predicting no change", "least_change_taken_as_resolved": "57%"}, "mean bond length": {"bar": "missed, with an error in a change of 2.7% among films, against a bar of 2% and 22% for predicting no change", "least_change_taken_as_resolved": "4%"}, "mean coordination number": {"bar": "missed, with an error in a change of 13% (15% among films), against a bar of 10% and 69% for predicting no change", "least_change_taken_as_resolved": "17%"}}}, "atoms_in_the_cell": {"Al": 2, "O": 66, "Si": 3, "Sn": 24, "W": 3}, "density_g_per_cm3": 5.958, "youngs_modulus_gpa": 96.989, "mean_coordination": 5.5, "mean_bond_length_angstrom": 2.01, "formation_energy_ev_per_atom": -1.937, "bulk_modulus_gpa": 88.293, "shear_modulus_gpa": 36.824, "failures": [], "structure_from_the_learned_potential": {"cubic_cell_side_angstrom": 10.894, "positions_angstrom": {"Al": [[6.154, 1.577, 1.35], [10.174, 10.18, 6.414]], "O": [[5.136, 2.846, 7.963], [10.355, 9.401, 3.785], [7.984, 7.451, 3.878], [3.983, 3.962, 3.358], [8.251, 4.185, 5.878], [8.262, 6.897, 6.297], [2.568, 4.149, 8.0], [7.515, 2.767, 1.527], [4.758, 0.295, 0.829], [6.095, 2.4, 10.504], [0.925, 1.422, 10.23], [5.502, 1.475, 3.054], [9.851, 6.801, 1.142], [7.309, 5.318, 0.389], [1.552, 4.543, 2.068], [9.984, 4.978, 9.65], [1.941, 9.295, 10.737], [7.882, 7.466, 9.111], [1.309, 4.174, 10.365], [10.193, 10.591, 8.131], [7.404, 10.133, 4.53], [8.936, 2.152, 9.702], [10.795, 2.919, 7.507], [9.893, 3.71, 0.835], [2.604, 7.22, 9.021], [0.168, 2.273, 3.149], [1.838, 6.701, 0.544], [5.039, 0.474, 5.94], [6.401, 5.264, 3.634], [4.563, 9.752, 3.361], [5.803, 8.201, 5.569], [4.399, 4.93, 0.959], [5.157, 5.228, 6.425], [8.536, 9.422, 6.687], [10.469, 0.697, 5.411], [4.948, 8.991, 8.573], [2.855, 2.22, 1.843], [10.502, 7.816, 8.505], [10.732, 3.928, 5.058], [10.446, 5.722, 6.878], [3.224, 8.808, 6.367], [4.041, 6.522, 4.251], [1.89, 9.804, 8.173], [7.658, 4.497, 8.541], [9.926, 9.769, 10.501], [8.933, 4.976, 3.137], [2.806, 1.109, 7.327], [8.427, 2.009, 4.11], [0.347, 8.798, 5.978], [10.762, 6.775, 4.24], [2.195, 6.337, 6.592], [2.79, 1.415, 4.31], [7.625, 1.785, 6.561], [5.199, 5.791, 9.146], [9.748, 0.506, 1.818], [3.525, 2.597, 10.03], [1.931, 8.313, 3.855], [1.795, 10.633, 2.364], [5.512, 3.053, 5.315], [8.58, 8.795, 1.865], [4.905, 0.531, 9.082], [2.524, 3.732, 5.395], [4.196, 8.038, 0.114], [7.154, 0.147, 1.502], [6.406, 7.454, 1.437], [7.427, 9.942, 10.173]], "Si": [[0.445, 8.248, 4.369], [4.881, 2.128, 9.41], [2.575, 7.831, 10.599]], "Sn": [[8.857, 9.142, 8.808], [5.329, 9.814, 10.34], [2.914, 3.757, 0.578], [3.719, 5.741, 7.913], [8.091, 6.53, 1.953], [9.057, 6.115, 8.289], [0.224, 0.277, 3.342], [3.633, 0.453, 2.604], [1.105, 4.442, 6.69], [3.747, 2.12, 5.99], [1.416, 7.967, 7.504], [6.608, 1.129, 4.765], [0.777, 10.499, 9.669], [6.655, 3.691, 7.009], [1.989, 3.177, 3.467], [10.756, 2.948, 9.578], [3.769, 8.454, 4.518], [9.388, 5.635, 5.041], [3.896, 10.335, 7.525], [0.244, 5.45, 0.659], [7.896, 3.602, 10.512], [5.473, 6.307, 0.132], [9.201, 3.016, 2.559], [9.479, 2.459, 5.905]], "W": [[8.632, 10.227, 0.961], [7.501, 8.461, 5.28], [4.924, 4.975, 4.451]]}}, "structure_relaxed_by_dft": {"cubic_cell_side_angstrom": 10.859, "positions_angstrom": {"Al": [[6.104, 1.579, 1.339], [10.139, 10.139, 6.405]], "O": [[5.108, 2.832, 7.909], [10.314, 9.361, 3.781], [7.989, 7.415, 3.871], [3.981, 3.957, 3.288], [8.243, 4.163, 5.86], [8.253, 6.858, 6.288], [2.643, 4.139, 7.957], [7.481, 2.748, 1.51], [4.726, 0.293, 0.814], [6.041, 2.401, 10.464], [0.875, 1.438, 10.265], [5.461, 1.479, 3.044], [9.766, 6.752, 1.17], [7.259, 5.28, 0.397], [1.541, 4.526, 2.043], [9.896, 4.979, 9.644], [2.004, 9.342, 10.693], [7.838, 7.458, 9.106], [1.305, 4.223, 10.277], [10.157, 10.579, 8.115], [7.385, 10.092, 4.522], [8.874, 2.124, 9.652], [10.776, 2.908, 7.516], [9.889, 3.658, 0.811], [2.585, 7.191, 9.016], [0.189, 2.27, 3.179], [1.75, 6.768, 0.575], [5.025, 0.474, 5.922], [6.414, 5.256, 3.52], [4.553, 9.714, 3.35], [5.784, 8.161, 5.559], [4.326, 4.937, 0.856], [5.186, 5.232, 6.368], [8.506, 9.381, 6.685], [10.444, 0.684, 5.404], [4.915, 8.936, 8.541], [2.839, 2.202, 1.827], [10.459, 7.801, 8.501], [10.739, 3.9, 5.075], [10.446, 5.706, 6.887], [3.213, 8.775, 6.346], [4.054, 6.481, 4.219], [1.877, 9.78, 8.142], [7.621, 4.479, 8.506], [9.907, 9.759, 10.499], [8.931, 4.895, 3.14], [2.779, 1.111, 7.308], [8.403, 1.985, 4.109], [0.341, 8.757, 5.964], [10.762, 6.728, 4.233], [2.199, 6.329, 6.563], [2.787, 1.414, 4.307], [7.593, 1.773, 6.556], [5.247, 5.821, 9.065], [9.694, 0.581, 1.853], [3.47, 2.521, 9.973], [1.943, 8.283, 3.842], [1.776, 10.575, 2.35], [5.511, 3.058, 5.262], [8.569, 8.793, 1.876], [4.924, 0.513, 9.021], [2.56, 3.757, 5.363], [4.182, 8.013, 0.127], [7.103, 0.152, 1.547], [6.382, 7.433, 1.439], [7.392, 9.926, 10.165]], "Si": [[0.453, 8.213, 4.352], [4.848, 2.106, 9.355], [2.557, 7.837, 10.584]], "Sn": [[8.829, 9.13, 8.814], [5.296, 9.769, 10.304], [2.874, 3.712, 0.533], [3.749, 5.771, 7.857], [8.018, 6.438, 1.993], [9.008, 6.111, 8.261], [0.224, 0.272, 3.343], [3.61, 0.44, 2.596], [1.135, 4.422, 6.693], [3.741, 2.131, 5.991], [1.398, 7.934, 7.498], [6.589, 1.12, 4.734], [0.78, 10.496, 9.641], [6.633, 3.691, 6.97], [1.996, 3.177, 3.451], [10.687, 2.959, 9.586], [3.778, 8.407, 4.51], [9.394, 5.591, 5.031], [3.881, 10.3, 7.492], [0.231, 5.446, 0.67], [7.839, 3.58, 10.46], [5.464, 6.3, 0.103], [9.188, 2.933, 2.521], [9.461, 2.438, 5.915]], "W": [[8.59, 10.227, 0.98], [7.49, 8.422, 5.275], [4.953, 4.934, 4.386]]}}, "run_times": ["melt and quench on the learned potential PET-MAD-S 1.6, 6 runs (97 to 102 atoms): 1,895 to 4,692 s each on 16 vCPUs (AMD EPYC, Intel Xeon).", "r²SCAN+rVV10 relaxation in VASP, 6 runs (97 to 102 atoms): 303 to 2,297 s each on 16 vCPUs (AMD EPYC, Intel Xeon).", "r²SCAN response to a field in VASP, 4 runs (97 to 102 atoms): 1,351 to 3,240 s each on 16 vCPUs (AMD EPYC, Intel Xeon).", "r²SCAN+rVV10 force constants in VASP, 4 runs (97 to 102 atoms): 617 to 928 s each on 16 vCPUs (AMD EPYC, Intel Xeon).", "r²SCAN+rVV10 elastic constants in VASP, 6 runs (97 to 102 atoms): 914 to 1,573 s each on 16 vCPUs (AMD EPYC, Intel Xeon).", "HSE06 levels in VASP, 4 runs (97 to 102 atoms): 184 to 379 s each on 16 vCPUs (AMD EPYC, Intel Xeon).", "r²SCAN optical spectrum in VASP, 4 runs (97 to 102 atoms): 1,239 to 2,437 s each on 16 vCPUs (AMD EPYC)."]}